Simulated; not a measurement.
{"formula": "Cs2SnBr6", "space_group": "Fm-3m", "property": "relaxed structure and ground state", "method": {"name": "vdW-DF2", "program": "VASP 6.6.1", "in_general": "The crystal is relaxed with density functional theory in VASP, a plane-wave PAW code, using vdW-DF2, a nonlocal van der Waals functional, with spin. DFT starts from a learned potential's guess (PET-MAD or PET-OMat) where that lies near the starting structure, and from the starting structure too where the guess goes far. A few collinear magnetic orders are tried wherever a moment survives, and the relaxation keeps the starting symmetry unless such an order lowers it. All this is at 0 K, for perfectly ordered crystals, without zero-point energy, spin–orbit coupling or a Hubbard U. VASP gives the energies, forces and stresses, and our own optimiser moves the atoms and the cell, with the stress corrected for the finite cutoff."}, "structure": {"cell": {"a": 11.17}, "sites": [["Cs", "8c", 0.25, 0.25, 0.25], ["Sn", "4a", 0, 0, 0], ["Br", "24e", 0.2447, 0, 0]], "relaxed_in": "vdW-DF2", "starting_structure": "a calculated one from the Materials Project", "before_relaxation": {"space_group": "Fm-3m", "cell": {"a": 10.986}, "sites": [["Cs", "8c", 0.25, 0.25, 0.25], ["Sn", "4a", 0, 0, 0], ["Br", "24e", 0.2394, 0, 0]]}}, "values": {"volume_Å3_per_atom": 38.71, "density_g_per_cm3": 4.12, "formation_energy_eV_per_atom": -1.298, "band_gap_eV": 0.7, "least_direct_gap_eV": 0.7, "magnetic_order": "none"}, "notes_on_the_results": {"notes": ["Relaxed Cs₂SnBr₆: space group Fm-3m, 9 atoms in the primitive cell, 38.71 Å³ per atom, 4.12 g/cm³", "Neighbours: Cs has 12 Br at 3.95 Å [CsBr₁₂ cuboctahedron]. Sn has 6 Br at 2.73 Å [SnBr₆ octahedron]. Br has 1 Sn at 2.73 Å and 4 Cs at 3.95 Å.", "Formation energy: −1.298 eV per atom, from bcc Cs (space group Im-3m), grey Sn (space group Fd-3m) and solid Br₂ (space group Cmce).", "Magnetism: no moments survive from a start with parallel spins.", "Band gap (vdW-DF2): 0.70 eV, direct, at Γ."]}, "run_times": {"this_calculation": ["VASP, vdW-DF2 single point (9 atoms, 16 k-points, spin-polarised, light settings): 31 s on 16 vCPUs (AMD EPYC).", "The learned potential PET-OMat, finite-difference Hessian to precondition DFT's relaxation, 2 runs (9 atoms): 12 to 13 s each on 4 vCPUs (AMD EPYC).", "VASP, vdW-DF2 relaxation, 2 runs (9 atoms): 2.2 min (4×4×4 k-mesh, 3 steps) and 2.5 min (3×3×3 k-mesh, 4 steps) on 16 vCPUs (AMD EPYC).", "VASP, vdW-DF2 single point with band energies (9 atoms, 4×4×4 k-mesh, bands at 34 k-points): 54 s on 16 vCPUs (AMD EPYC).", "Together these used 1.7 vCPU-hours."]}}